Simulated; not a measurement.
{"material": "amorphous SiO₂/largely crystalline HfO₂ with an oxide layer of 75% Mg and 25% Li", "family": "dipole layers between amorphous silica and largely crystalline hafnia", "design": {"dopant": "Mg", "codopant": "Li", "share": 25}, "added_cations_1e14_per_cm2": {"Li": 1.81, "Mg": 5.44}, "method": "Learned potentials made this structure. NEP89 quenched the two films, and PET-MAD relaxed them, and then, with every mass set to 25 u, melted the middle of the stack at 5000 K, held it at 3200 K for 4.5 ps, cooled it to 1400 K in 9 ps and then to 100 K, and relaxed it. r²SCAN at 500 eV (PAW, Γ point, dipole correction) then relaxed it for up to 12 steps, towards 0.12 eV/Å. Atoms tagged 0 stayed where the potentials put them, and those tagged 2 moved as one body. The undoped stacks' and crystalline oxides' values were calculated beforehand in the DFT code, with the same PAW files. A threshold shift is the vacuum step of a blank, which is the same stack with a layer of HfO₂, less this stack's.", "check_against_measurements": "This method missed its check: for six elements, differences between mean shifts were 0.32 V off, where 0.25 was allowed and predicting no change gives 0.44. That supports a large change's direction, and not its size. The other quantities are unchecked. No measured shift was compared for Li.", "limits": "There is no silicon channel, gate metal or fixed charge, and the layer was put at the interface by hand. The potentials have no explicit long-range electrostatics. PET-MAD's energies favour large dipoles more than r²SCAN's do, so it probably exaggerates differences between layers. The slab's free faces can set its gap. The melt's height is fixed by an assumed volume for each oxide, which the added thickness mostly repeats.", "note": "This is one small glass. Its step scatters from glass to glass by 0.6 to 1.2 V, depending on the layer, so only the mean of many is a prediction. A state's shares are as the DFT code divides it among the atoms, and another division would give other shares.", "zero_of_the_shifts": "The blank only adds HfO₂ to HfO₂, which should shift nothing, yet its vacuum step lies 0.26 ± 0.05 V from that of the stack with no layer, for an unknown cause. So the zero of these shifts is unsure by about that much, and those from the blank were mostly more negative than the measured ones.", "threshold_shift_of_all_cells_V": {"mean": -0.521, "standard_error": 0.086, "cells": 126, "mean_from_the_stack_with_no_layer": -0.262}, "r2SCAN": {"vacuum_step_hafnia_less_silica_eV": -1.139, "slab_gap_eV": 4.076, "highest_filled_state_shares": {"O": 0.94, "Si": 0.04, "Hf": 0.0, "Mg": 0.01, "Li": 0.0}, "lowest_empty_state_shares": {"O": 0.51, "Si": 0.03, "Hf": 0.41, "Mg": 0.04, "Li": 0.01}, "threshold_shift_V": -0.551, "largest_force_left_eV_per_angstrom": 0.102, "dopants": {"Li": {"effective_coordination_number": 3.87, "oxygen_bond_angstrom": 2.004, "share_of_its_oxygens_on_Si": 0.56, "share_of_its_oxygens_on_Hf": 0.56}, "Mg": {"effective_coordination_number": 4.15, "oxygen_bond_angstrom": 2.012, "share_of_its_oxygens_on_Si": 0.61, "share_of_its_oxygens_on_Hf": 0.5}}, "Si_O_Si_bridges": 42, "oxygens_on_one_Si": 13, "O_O_bonds": 0}, "structure_from_the_learned_potentials": {"cell_angstrom": [10.5, 10.5, 27.0], "elements": "O O O O O O O O O Si O O Si Si O Si Si Si O O O O O O O Si O O O O O Si O O O O O O O O O O Si Si Si O Si O O O Si O O O Si Si O O Si Si Si O Si O Si Si O O Si O Si Si O Hf O O O O O O O Hf Hf O O O Hf Hf O Hf O O O Hf Hf O Hf O O O Hf O O O O O O Hf O O O O Hf O O Hf O Hf Hf O O O O Hf O Hf O O O O O Hf O Hf Hf O Hf Hf O Hf O Hf O O Mg O Mg O Mg O Li Mg Mg Li O O Mg O O", "tags": "100100010010101110101101110110001101111000110010000000101110111110110000222121121221112121122211111112121211212221111122122112111222221221222122111111111111111", "positions_angstrom": [[2.561, 2.649, 10.037], [7.977, 2.748, 6.631], [0.426, 9.484, 7.214], [4.816, 10.355, 12.574], [2.584, 2.646, 5.504], [4.185, 0.449, 5.965], [9.515, 9.741, 5.027], [1.647, 5.745, 9.66], [2.039, 4.202, 7.53], [7.746, 1.691, 7.827], [3.557, 8.587, 13.829], [6.371, 1.012, 7.37], [2.387, 1.196, 9.257], [0.568, 9.525, 5.587], [2.628, 4.147, 12.234], [5.301, 5.028, 9.417], [5.092, 8.992, 13.395], [9.56, 9.828, 8.001], [6.347, 10.316, 10.053], [1.297, 8.131, 5.09], [8.599, 5.792, 10.059], [3.774, 0.408, 9.577], [8.597, 4.931, 5.39], [0.326, 10.389, 12.251], [7.486, 2.118, 9.379], [1.619, 6.503, 11.136], [0.085, 3.268, 6.002], [8.67, 4.688, 12.685], [5.699, 6.26, 10.391], [8.351, 9.051, 7.246], [9.152, 0.88, 7.831], [5.559, 10.349, 6.623], [4.106, 2.2, 12.29], [8.75, 7.324, 12.215], [2.138, 6.81, 7.266], [0.998, 0.632, 9.852], [9.627, 9.157, 9.423], [6.69, 1.637, 11.907], [1.165, 8.0, 11.43], [9.245, 4.48, 7.974], [2.243, 1.184, 7.656], [7.773, 6.522, 7.341], [9.139, 5.842, 11.64], [4.65, 7.237, 11.11], [9.147, 3.828, 6.466], [1.614, 5.299, 5.207], [3.516, 3.262, 11.234], [8.038, 7.598, 5.004], [1.598, 0.23, 5.254], [6.657, 4.666, 8.601], [1.607, 3.85, 6.012], [4.051, 5.562, 8.524], [10.165, 6.702, 6.37], [6.602, 9.758, 5.483], [7.339, 1.012, 10.555], [1.216, 6.734, 5.93], [5.779, 1.673, 14.327], [5.506, 7.722, 12.418], [4.946, 9.791, 9.397], [2.69, 1.112, 6.087], [2.602, 7.574, 14.964], [1.678, 7.346, 16.501], [10.438, 0.932, 11.088], [4.359, 8.521, 10.198], [5.364, 1.371, 12.802], [8.066, 5.465, 8.521], [4.78, 3.857, 10.405], [8.813, 0.502, 10.979], [8.619, 6.443, 5.968], [5.19, 9.317, 7.855], [2.451, 5.576, 8.278], [8.099, 9.102, 5.634], [5.418, 3.984, 20.178], [3.949, 7.484, 21.566], [2.653, 2.238, 21.941], [1.598, 4.262, 16.291], [5.095, 9.234, 21.991], [8.723, 2.274, 14.403], [1.551, 5.66, 18.39], [7.948, 3.986, 19.988], [6.754, 3.927, 16.282], [6.535, 5.734, 20.469], [1.284, 2.237, 20.466], [1.636, 2.313, 18.399], [9.593, 7.415, 16.293], [3.903, 9.369, 17.606], [1.285, 9.236, 20.464], [0.189, 5.751, 16.824], [10.346, 2.234, 21.992], [2.619, 0.496, 17.878], [6.8, 5.666, 18.214], [2.654, 9.239, 21.938], [2.652, 5.74, 21.94], [3.948, 0.484, 21.568], [8.133, 3.985, 17.863], [4.108, 3.851, 15.578], [2.856, 3.957, 17.827], [6.613, 5.788, 14.529], [9.414, 4.274, 16.072], [10.451, 2.501, 11.328], [8.066, 0.405, 17.869], [2.698, 7.486, 19.981], [1.265, 0.598, 16.352], [5.093, 5.734, 21.991], [1.456, 9.224, 18.273], [7.903, 5.737, 21.945], [6.74, 2.308, 18.297], [5.603, 2.288, 16.38], [0.168, 3.987, 20.179], [6.676, 7.574, 16.52], [0.169, 7.486, 20.178], [10.347, 9.236, 21.991], [9.199, 7.486, 21.571], [1.342, 8.7, 14.668], [9.236, 2.166, 17.603], [5.663, 5.903, 16.311], [9.314, 9.281, 17.988], [0.252, 9.201, 16.482], [3.947, 3.983, 21.569], [7.949, 0.486, 19.987], [9.312, 5.701, 18.24], [7.905, 2.238, 21.946], [7.95, 7.485, 19.987], [2.501, 4.182, 14.362], [4.1, 5.641, 17.854], [6.536, 2.236, 20.471], [2.221, 6.142, 14.24], [6.853, 9.257, 18.431], [4.009, 7.235, 15.869], [2.698, 0.486, 19.982], [5.42, 0.486, 20.179], [9.201, 0.484, 21.57], [0.17, 0.486, 20.175], [1.284, 5.737, 20.465], [3.118, 7.509, 17.897], [5.095, 2.235, 21.996], [6.536, 9.235, 20.468], [10.227, 2.077, 15.795], [5.422, 7.485, 20.178], [9.198, 3.985, 21.573], [7.904, 9.238, 21.944], [8.117, 7.539, 17.876], [2.696, 3.986, 19.984], [10.346, 5.736, 21.994], [1.747, 9.254, 12.855], [0.904, 2.927, 14.258], [7.256, 7.33, 13.572], [3.241, 6.55, 11.49], [7.601, 0.487, 14.675], [9.3, 0.125, 15.801], [0.87, 3.868, 10.498], [7.882, 4.267, 14.562], [9.812, 8.769, 11.234], [5.705, 9.238, 16.915], [3.988, 2.046, 17.502], [6.649, 0.544, 16.42], [9.88, 3.142, 12.996], [0.31, 5.592, 11.652], [6.498, 9.174, 14.172]]}, "structure_after_r2SCAN": {"cell_angstrom": [10.5, 10.5, 27.0], "elements": "O O O O O O O O O Si O O Si Si O Si Si Si O O O O O O O Si O O O O O Si O O O O O O O O O O Si Si Si O Si O O O Si O O O Si Si O O Si Si Si O Si O Si Si O O Si O Si Si O Hf O O O O O O O Hf Hf O O O Hf Hf O Hf O O O Hf Hf O Hf O O O Hf O O O O O O Hf O O O O Hf O O Hf O Hf Hf O O O O Hf O Hf O O O O O Hf O Hf Hf O Hf Hf O Hf O Hf O O Mg O Mg O Mg O Li Mg Mg Li O O Mg O O", "tags": "100100010010101110101101110110001101111000110010000000101110111110110000222121121221112121122211111112121211212221111122122112111222221221222122111111111111111", "positions_angstrom": [[2.534, 2.682, 9.956], [7.977, 2.748, 6.631], [0.426, 9.484, 7.214], [4.701, 10.447, 12.472], [2.584, 2.646, 5.504], [4.185, 0.449, 5.965], [9.515, 9.741, 5.027], [1.639, 5.732, 9.656], [2.039, 4.202, 7.53], [7.746, 1.691, 7.827], [3.496, 8.67, 13.712], [6.371, 1.012, 7.37], [2.381, 1.201, 9.247], [0.568, 9.525, 5.587], [2.481, 4.252, 12.063], [5.304, 5.042, 9.416], [5.026, 9.088, 13.288], [9.56, 9.828, 8.001], [6.333, 10.321, 10.035], [1.297, 8.131, 5.09], [8.589, 5.856, 10.027], [3.786, 0.451, 9.576], [8.597, 4.931, 5.39], [0.258, 10.408, 12.194], [7.457, 2.154, 9.354], [1.62, 6.485, 11.144], [0.085, 3.268, 6.002], [8.586, 4.713, 12.589], [5.704, 6.282, 10.377], [8.351, 9.051, 7.246], [9.152, 0.88, 7.831], [5.559, 10.349, 6.623], [3.948, 2.304, 12.295], [8.712, 7.366, 12.205], [2.138, 6.81, 7.266], [1.004, 0.625, 9.841], [9.615, 9.218, 9.446], [6.551, 1.727, 11.817], [1.17, 7.999, 11.379], [9.245, 4.48, 7.974], [2.243, 1.184, 7.656], [7.773, 6.522, 7.341], [9.096, 5.895, 11.61], [4.642, 7.264, 11.069], [9.147, 3.828, 6.466], [1.614, 5.299, 5.207], [3.436, 3.33, 11.161], [8.038, 7.598, 5.004], [1.598, 0.23, 5.254], [6.657, 4.666, 8.601], [1.607, 3.85, 6.012], [4.051, 5.562, 8.524], [10.165, 6.702, 6.37], [6.602, 9.758, 5.483], [7.274, 1.055, 10.529], [1.216, 6.734, 5.93], [5.667, 1.763, 14.23], [5.485, 7.809, 12.356], [4.929, 9.808, 9.386], [2.69, 1.112, 6.087], [2.494, 7.646, 14.807], [1.561, 7.419, 16.317], [10.379, 0.943, 11.02], [4.323, 8.537, 10.156], [5.235, 1.46, 12.721], [8.066, 5.465, 8.521], [4.761, 3.876, 10.402], [8.735, 0.564, 10.987], [8.619, 6.443, 5.968], [5.19, 9.317, 7.855], [2.451, 5.576, 8.278], [8.099, 9.102, 5.634], [5.284, 4.086, 19.993], [3.814, 7.586, 21.38], [2.518, 2.339, 21.755], [1.503, 4.418, 16.101], [4.96, 9.336, 21.806], [8.617, 2.347, 14.266], [1.409, 5.768, 18.212], [7.813, 4.087, 19.803], [6.647, 4.007, 16.122], [6.4, 5.836, 20.284], [1.149, 2.339, 20.28], [1.48, 2.419, 18.199], [9.464, 7.515, 16.09], [3.769, 9.461, 17.414], [1.151, 9.338, 20.278], [0.052, 5.857, 16.644], [10.212, 2.336, 21.807], [2.494, 0.591, 17.698], [6.665, 5.765, 18.03], [2.519, 9.341, 21.753], [2.517, 5.842, 21.754], [3.814, 0.586, 21.383], [8.018, 4.079, 17.691], [4.007, 3.951, 15.405], [2.721, 4.056, 17.658], [6.498, 5.847, 14.372], [9.314, 4.346, 15.921], [10.41, 2.522, 11.217], [7.958, 0.478, 17.706], [2.564, 7.588, 19.796], [1.152, 0.688, 16.169], [4.958, 5.835, 21.805], [1.324, 9.319, 18.083], [7.768, 5.839, 21.759], [6.599, 2.419, 18.134], [5.488, 2.377, 16.258], [0.034, 4.088, 19.994], [6.566, 7.659, 16.312], [0.035, 7.588, 19.992], [10.212, 9.338, 21.806], [9.064, 7.587, 21.386], [1.264, 8.796, 14.508], [9.097, 2.255, 17.448], [5.55, 5.976, 16.148], [9.2, 9.363, 17.814], [0.14, 9.297, 16.296], [3.812, 4.085, 21.384], [7.814, 0.588, 19.801], [9.178, 5.813, 18.06], [7.77, 2.34, 21.76], [7.815, 7.586, 19.801], [2.398, 4.267, 14.221], [3.969, 5.722, 17.696], [6.401, 2.338, 20.285], [2.126, 6.233, 14.04], [6.724, 9.343, 18.242], [3.89, 7.298, 15.717], [2.563, 0.588, 19.797], [5.286, 0.588, 19.993], [9.066, 0.586, 21.384], [0.035, 0.588, 19.989], [1.149, 5.839, 20.28], [2.988, 7.591, 17.727], [4.96, 2.337, 21.81], [6.402, 9.337, 20.283], [10.119, 2.158, 15.661], [5.288, 7.587, 19.992], [9.064, 4.087, 21.387], [7.769, 9.34, 21.758], [7.99, 7.639, 17.688], [2.561, 4.088, 19.799], [10.211, 5.838, 21.808], [1.759, 9.338, 12.714], [0.812, 2.993, 14.13], [7.207, 7.439, 13.554], [3.251, 6.57, 11.454], [7.501, 0.595, 14.546], [9.19, 0.212, 15.648], [0.826, 3.912, 10.424], [7.756, 4.313, 14.402], [9.82, 8.758, 11.237], [5.588, 9.338, 16.718], [3.838, 2.146, 17.329], [6.537, 0.639, 16.281], [9.797, 3.182, 12.866], [0.253, 5.634, 11.631], [6.427, 9.313, 14.061]]}, "run_times": ["melt and quench of 2 cells with the learned potential PET-MAD, 64 runs (159 atoms): 2,486 to 4,878 s each on 4 vCPUs (AMD EPYC, Intel Xeon).", "r²SCAN relaxation, 127 runs (159 atoms): 87 to 1,360 s each on 16 vCPUs (AMD EPYC, Intel Xeon).", "HSE06 single point, 4 runs (159 atoms): 569 to 758 s each on 16 vCPUs (Intel Xeon)."]}